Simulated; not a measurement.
{"formula": "AgAuSn6", "space_group": "R-3", "property": "Mössbauer parameters", "of": {"nucleus": "119Sn"}, "method": {"name": "r²SCAN", "program": "dft", "known_error": "In our tests its isomer shifts missed 27 measured ones by 0.12 mm/s on average, and its splittings were typically a quarter off, and too large for tin(II)."}, "notes": ["The parameters are for atoms at rest. Velocities are for the γ ray of 23.87 keV. The splitting has the sign of eQVzz, for the excited level's tabulated quadrupole moment Q of −132 mb (Stone, IAEA, INDC(NDS)-0833, 2021).", "The isomer shift is against CaSnO₃ or SnO₂, from the density at the nucleus by a straight line that is fitted to the measured shifts of 27 sites. How well it ranks similar crystals hasn't been tested.", "Spin–orbit coupling is left out, which can move the gradients at and beside Au and Sn. In our tests it moved some heavy elements' by next to nothing, and Bi's in Bi₂Se₃ by over half.", "The remaining notes are on the crystal's structure and ground state.", "r²SCAN puts grey tin, the reference for Sn, about 0.1 eV per atom too far below white tin, the metal (against the real difference in Mehl et al., arXiv:2010.07168). So a metal's formation energy can be about 0.1 eV too high for each Sn atom, as our fit to measured intermetallics also finds, with a wide scatter. That changes its energy above the hull only where elemental Sn is a competing phase."], "structure": {"cell": {"a": 6.838, "c": 15.097}, "sites": [["Ag", "3a", 0, 0, 0], ["Au", "3b", 0, 0, 0.5], ["Sn", "18f", 0.0037, 0.2721, 0.2499]], "relaxed_in": "r²SCAN", "starting_structure": "a calculated one from the Alexandria database"}, "values": {"sites": {"Sn": {"isomer_shift_mm_per_s": 2.6, "quadrupole_splitting_mm_per_s": 0.49, "Vzz_1e21_V_per_m2": -5.87, "asymmetry": 0.13, "Vzz_axis": "at right angles to c"}}}, "ground_state": {"method": "r²SCAN", "program": "dft", "energy_above_hull_meV_per_atom": 133, "magnetic_order": "none"}, "notes_on_the_results": {"notes": ["By Löwdin's projections, Sn's valence shell holds 1.65 s and 2.46 p electrons, of which the p orbital along the axis of Vzz holds 0.88 electrons, and the two across it 0.79 each on average. These counts move charge from anions to cations, so they compare only between sites with like neighbours, and to about 0.03 electron. In our tests an imbalance of under 0.2 electron followed the gradient poorly. In a few test crystals an s electron was worth about +3.6 mm/s of shift, and a p electron −0.4.", "The remaining notes are on the crystal's structure and ground state.", "The crystal's relaxation began in space group P-1 with 8 atoms in the primitive cell, and ended within 0.03 Å of the higher symmetry of space group R-3."]}, "run_times": {"this_property": ["r²SCAN single point with electric field gradients, 2 runs (8 atoms): 29 s (10×10×10 k-mesh) and 65 s (2,016 k-points) on 16 vCPUs (AMD EPYC).", "r²SCAN single point (8 atoms, 8×8×8 k-mesh): 27 s on 16 vCPUs (AMD EPYC).", "Together these used 32 vCPU-minutes."]}}